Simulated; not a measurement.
{"formula": "Li3Pd3Al2", "space_group": "R3m", "property": "Bader charges", "method": {"name": "r²SCAN, with Bader's analysis of the density", "program": "our DFT code", "known_error": "In our tests on over 100 crystals, our DFT code's and VASP's mean charges of an element differed by 0.01 e in the median, and by about 0.3 e at most, in perchlorates, where our DFT code's match a calculation with all the electrons."}, "notes": ["Sites are numbered by element in the order of the structure's list, and are given only where an element's atoms differ by 0.05 e or more.", "A Bader charge is not an oxidation state: in a salt it's usually smaller, and in an alloy it also counts how the atoms share the space.", "Our own script averages the atoms' charges, and gives any maximum of the density on a bond between two like atoms of a non-metal or metalloid to those atoms.", "Electrons between the atoms, as in an electride, count as an atom's unless the density has a maximum there."], "values": {"mean_charges_e": {"Li": 0.84, "Pd": -1.75, "Al": 1.37}, "charges_of_unlike_sites_e": {"Pd1": -2.05, "Pd2": -1.39, "Pd3": -1.81, "Al1": 1.55, "Al2": 1.18}, "mean_basin_volumes_Å3": {"Li": 3.2, "Pd": 26.4, "Al": 10.3}}, "structure": {"cell": {"a": 4.247, "c": 20.993}, "sites": [["Li", "3a", 0, 0, 0], ["Li", "3a", 0, 0, 0.1269], ["Li", "3a", 0, 0, 0.4994], ["Pd", "3a", 0, 0, 0.3754], ["Pd", "3a", 0, 0, 0.624], ["Pd", "3a", 0, 0, 0.8748], ["Al", "3a", 0, 0, 0.2534], ["Al", "3a", 0, 0, 0.747]], "relaxed_in": "r²SCAN", "starting_structure": "a calculated one from the Alexandria database"}, "ground_state": {"method": "r²SCAN", "program": "our DFT code", "energy_above_hull_meV_per_atom": 0, "magnetic_order": "none"}, "run_times": {"this_property": ["Our DFT code, r²SCAN single point with Bader charges (8 atoms, 864 k-points): 35 s on 4 vCPUs (Intel Xeon)."]}}